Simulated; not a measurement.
{"formula": "Zr2Zn16Ga", "space_group": "R3m", "property": "relaxed structure and formation energy", "method": {"name": "r²SCAN", "program": "dft", "known_error": "On alloys and other crystals with few anions or none in our tests, it missed measured formation enthalpies by 0.05 eV per atom and volumes by 1.5% on average. Its competing phases and elements may have used any of our builds. Put on one zero, their energies agreed within 0.13 meV per atom in nine of ten, but about one magnetic run in fifty ended in another state."}, "notes": ["A learned potential took the relaxation's first steps, and DFT finished it. No distortion of lower symmetry was looked for, except any that an order of spins or orbitals brings, so the crystal may be unstable against one.", "The hull is built from a list of measured and predicted phases of these elements, in the same method. Most of those were relaxed by a learned potential and then loosely by DFT, which in a few left the potential's cell as it was.", "In our tests the cohesive energies of 22 transition metals missed by 0.4 eV per atom on average, and a compound carries its elements' errors in proportion.", "The states at the Fermi level are averaged over about 0.1 eV.", "A label such as Zr1 counts that element's sites, in the structure's order.", "The formation energy is relative to ω-Zr (lower in r²SCAN than its usual form), hcp Zn and α-Ga.", "Our list of phases has no other structure of this formula, so none was compared."], "structure": {"cell": {"a": 8.754, "c": 12.728}, "sites": [["Zr", "3a", 0, 0, -0.0004], ["Zr", "3a", 0, 0, 0.3334], ["Zn", "3a", 0, 0, 0.5682], ["Zn", "9b", 0.1614, 0.8386, 0.1533], ["Zn", "9b", 0.1642, 0.8358, 0.4996], ["Zn", "9b", 0.1745, 0.8255, 0.8461], ["Zn", "18c", 0, 0.3088, 0.6662], ["Ga", "3a", 0, 0, 0.7687]], "relaxed_in": "r²SCAN", "before_relaxation": {"source": "a calculated one from the Alexandria database", "space_group": "R3m", "cell": {"a": 8.884, "c": 12.875}, "sites": [["Zr", "3a", 0, 0, 0.0001], ["Zr", "3a", 0, 0, 0.3333], ["Zn", "3a", 0, 0, 0.5677], ["Zn", "9b", 0.1608, 0.8392, 0.1527], ["Zn", "9b", 0.164, 0.836, 0.4997], ["Zn", "9b", 0.1752, 0.8248, 0.8473], ["Zn", "18c", 0.0002, 0.3091, 0.6664], ["Ga", "3a", 0, 0, 0.7697]]}}, "values": {"formation_energy_eV_per_atom": -0.177, "energy_above_hull_meV_per_atom": 31, "cohesive_energy_eV_per_atom": 2.17, "band_gap_eV": 0.0, "states_at_fermi_level_per_eV_per_atom": 0.22, "unenhanced_sommerfeld_coefficient_mJ_per_K2_per_mol_of_atoms": 0.51, "density_g_per_cm3": 7.66, "volume_Å3_per_atom": 14.82, "magnetic_order": "none", "dimensions_of_bonding": 3, "is_polar": true, "nearest_neighbours_Å": {"Zn–Zn": 2.45, "Zn–Ga": 2.55, "Zr–Ga": 2.94, "Zr–Zn": 2.99}, "neighbours": {"Zr1": "1 Ga at 2.94 Å and 18 Zn at 3.03 to 3.33 Å", "Zr2": "19 Zn at 2.99 to 3.35 Å", "Zn1": "1 Ga at 2.55 Å, 12 Zn (3 at 2.64, 3 at 2.81 and 6 at 2.98 Å) and 1 Zr at 2.99 Å", "Zn2": "9 Zn at 2.45 to 2.81 Å and 3 Zr (1 at 3.13, 1 at 3.25 and 1 at 3.35 Å) [distorted icosahedron]", "Zn3": "9 Zn at 2.52 to 2.64 Å, 1 Ga at 2.69 Å and 2 Zr at 3.27 and 3.33 Å [icosahedron]", "Zn4": "8 Zn at 2.45 to 2.68 Å, 1 Ga at 2.82 Å and 3 Zr (1 at 3.11, 1 at 3.29 and 1 at 3.32 Å) [distorted icosahedron]", "Zn5": "9 Zn at 2.52 to 2.98 Å, 1 Ga at 3.00 Å and 2 Zr at 3.03 Å", "Ga": "13 Zn at 2.55 to 3.00 Å and 1 Zr at 2.94 Å"}, "lowest_mixture_of_other_formulas": [{"formula": "ZrZn12", "space_group": "I4/mmm", "share_of_atoms": 0.749, "formation_energy_eV_per_atom": -0.151, "structure_is_from": "Alexandria"}, {"formula": "Zr2Zn3Ga3", "space_group": "Pmmm", "share_of_atoms": 0.14, "formation_energy_eV_per_atom": -0.514, "structure_is_from": "the Materials Project"}, {"formula": "Zr5Zn39", "space_group": "C2/m", "share_of_atoms": 0.11, "formation_energy_eV_per_atom": -0.203, "structure_is_from": "the Materials Project"}], "energy_above_that_mixture_meV_per_atom": 31}, "notes_on_the_results": {"notes": ["No lower state came from starting with parallel or opposed spins."]}, "run_times": {"relaxation_and_ground_state": ["The learned potential PET-MAD, first guess at the structure, which DFT may not use (19 atoms): 10 s on 4 vCPUs (AMD EPYC).", "r²SCAN single point, 7 runs (19 atoms): from 24 s (128 k-points, light settings) to 74 s (112 k-points, spin-polarised, light settings) on 4 vCPUs (Intel Xeon), summing to 4.8 min.", "r²SCAN single point, 5 runs: from 11 s (19 atoms, 400 k-points) to 53 s (38 atoms, 64 k-points, spin-polarised, light settings) on 16 vCPUs, summing to 2.4 min.", "r²SCAN relaxation (19 atoms, 175 k-points, 5 steps): 13 s on 16 vCPUs (AMD EPYC).", "r²SCAN single point with band energies (19 atoms, 175 k-points, bands at 98 k-points): 30 s on 16 vCPUs (Intel Xeon).", "Together these used 69 vCPU-minutes."]}}